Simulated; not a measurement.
{"formula": "ZrSe3", "space_group": "Cmcm", "property": "Seebeck coefficient against doping and temperature", "of": {"carriers": "holes"}, "method": {"name": "Boltzmann equation at a constant relaxation time, on HSE06's bands with spin–orbit coupling, as our own script fitted them to its levels and r²SCAN's", "program": "The DFT code and BoltzTraP2 26.3.1", "known_error": "In our tests on 16 doped crystals with gaps under 1 eV in r²SCAN, it missed 66 measured coefficients by 20 μV/K in the median, and nine in ten by under 70."}, "notes": ["BoltzTraP2 interpolated the bands from 392 k-points that symmetry leaves distinct, and misses further points near the edges by about 1 meV.", "Each mass is that of one parabolic band with as many holes and the same conductivity or Seebeck coefficient. Those are of the holes alone, and count the undoped crystal's own among them.", "While one sign of carrier conducts, the coefficient depends on how the relaxation time changes with energy, and not on its length. The second set of values has scattering in proportion to the density of states, which in doped crystals missed measurements by more, nearly always falling short, and sometimes had the wrong sign.", "The highest power factor is sought among the dopings of 10¹⁷ to 10²¹ per cm³ that give the coefficient the carriers' own sign, and leave the Fermi level within 0.5 eV of the gap.", "Doping only moves the Fermi level in the static crystal's bands, which is crude at 10²¹ per cm³. Phonon drag and polarons are left out, and whether the crystal can be so doped or so heated isn't calculated."], "caution": "Some of these results are doubtful; see the notes after them.", "values": {"net_doping_per_cm3": [1e+18, 1e+19, 1e+20, 1e+21], "seebeck_coefficient_microvolt_per_K": {"300 K": [524, 327, 141, 40], "600 K": [605, 408, 216, 75], "900 K": [177, 450, 267, 105]}, "seebeck_coefficient_with_scattering_by_density_of_states_microvolt_per_K": {"300 K": [466, 274, 110, 17], "600 K": [560, 363, 174, 33], "900 K": [158, 401, 217, 54]}, "seebeck_coefficient_by_axis_microvolt_per_K": {"a": {"300 K": [491, 295, 115, 46], "600 K": [578, 386, 198, 75], "900 K": [-429, 384, 255, 100]}, "b": {"300 K": [543, 348, 162, 41], "600 K": [621, 424, 228, 73], "900 K": [428, 467, 275, 107]}, "c": {"300 K": [532, 335, 145, 40], "600 K": [610, 412, 218, 75], "900 K": [618, 463, 269, 106]}}, "conductivity_over_relaxation_time_1e18_per_ohm_m_s": {"300 K": [0.044, 0.44, 4.1, 29], "600 K": [0.038, 0.37, 3.6, 28], "900 K": [0.062, 0.34, 3.2, 27]}, "conductivity_over_relaxation_time_by_axis_1e18_per_ohm_m_s": {"a": {"300 K": [0.029, 0.28, 2.1, 13], "600 K": [0.019, 0.19, 1.7, 12], "900 K": [0.078, 0.16, 1.5, 11]}, "b": {"300 K": [0.0043, 0.043, 0.44, 3.8], "600 K": [0.0042, 0.042, 0.42, 3.6], "900 K": [0.0061, 0.04, 0.39, 3.4]}, "c": {"300 K": [0.1, 1.0, 9.6, 70], "600 K": [0.089, 0.89, 8.6, 68], "900 K": [0.1, 0.8, 7.8, 65]}}, "undoped_seebeck_coefficient_microvolt_per_K": {"600 K": -339, "900 K": -282}, "undoped_seebeck_coefficient_with_scattering_by_density_of_states_microvolt_per_K": {"600 K": -314, "900 K": -266}, "undoped_seebeck_coefficient_by_axis_microvolt_per_K": {"a": {"600 K": -824, "900 K": -627}, "b": {"600 K": -109, "900 K": 70}, "c": {"600 K": 841, "900 K": 603}}, "undoped_conductivity_over_relaxation_time_1e18_per_ohm_m_s": {"600 K": 0.0019, "900 K": 0.063}, "undoped_conductivity_over_relaxation_time_by_axis_1e18_per_ohm_m_s": {"a": {"600 K": 0.0038, "900 K": 0.13}, "b": {"600 K": 0.00017, "900 K": 0.0045}, "c": {"600 K": 0.0015, "900 K": 0.051}}, "undoped_carriers_of_each_sign_per_cm3": {"600 K": 1.6e+16, "900 K": 5.8e+17}, "fermi_level_below_the_valence_band_top_eV": {"300 K": [-0.09, -0.03, 0.05, 0.26], "600 K": [-0.24, -0.12, 0.01, 0.25], "900 K": [-0.4, -0.23, -0.05, 0.23]}, "conductivity_mass_in_electron_masses": {"300 K": [0.63, 0.64, 0.69, 0.97], "600 K": [0.75, 0.75, 0.79, 1.0], "900 K": [0.85, 0.85, 0.87, 1.1]}, "seebeck_mass_in_electron_masses": {"300 K": [1.3, 1.3, 1.2, 1.4], "600 K": [1.2, 1.2, 1.2, 1.3], "900 K": [1.2, 1.2, 1.2, 1.3]}, "highest_power_factor_over_relaxation_time_1e10_W_per_m_K2_s": {"300 K": 8.2, "600 K": 18, "900 K": 31}, "doping_at_that_power_factor_per_cm3": {"300 K": 7e+19, "600 K": 2e+20, "900 K": 5e+20}, "seebeck_coefficient_at_that_power_factor_microvolt_per_K": {"300 K": 164, "600 K": 152, "900 K": 146}, "gap_of_these_bands_eV": 0.91}, "structure": {"cell": {"a": 5.436, "b": 19.131, "c": 3.763}, "sites": [["Zr", "4c", 0, 0.173, 0.25], ["Se", "4c", 0, 0.7232, 0.25], ["Se", "8g", 0.2162, 0.9121, 0.25]], "relaxed_in": "r²SCAN+rVV10", "starting_structure": "a calculated one from the Alexandria database"}, "ground_state": {"method": "r²SCAN+rVV10", "program": "dft", "energy_above_hull_meV_per_atom": 6, "magnetic_order": "none"}, "notes_on_the_results": {"notes": ["The bands are r²SCAN's, corrected by a fit to HSE06's own levels at 39 k-points. Near the edges the fit misses a point that is left out of it by about 7 meV, on average.", "The bands have a gap of 0.91 eV, against a gap of 0.52 eV in r²SCAN with spin–orbit coupling. HSE06 was made self-consistent on a thin k-mesh, which can widen a narrow gap by about 0.05 eV.", "Within 0.3 eV of their top, the valence bands have maxima at the zone-boundary point k = (0, 1, 0) (one valley) and at the zone-boundary point k = (0, 1, 0) (one valley, 0.20 eV lower). Here k is in the reciprocal axes of the conventional cell. Near the valence band's top the fit misses one of HSE06's own levels by 36 meV, so a valley there may be only the fit's, and the holes' masses and coefficients may be well off. Valleys with a barrier of under 15 meV between them count as one.", "The undoped crystal's own electrons and holes change the coefficient by 10 μV/K or more up to 10¹⁹ per cm³ at 900 K, and the second set's often at heavier doping and lower temperature too. Those values hang on the gap, and on giving electrons and holes the same relaxation time.", "The undoped values hang on the gap, and the coefficient above all on the assumption that electrons and holes have the same relaxation time. At 600 K they hold only for a perfect crystal, since a real one's defects can outnumber so few carriers. At 300 K the gap is too wide for the sums to give them.", "The values without an axis are for grains of all orientations side by side. It can conduct under 5% as well along b as it does at best, so the coefficient there is of little use, and a few carriers of the other sign can set it.", "The remaining notes are on the crystal's structure and ground state.", "The crystal lies 6 meV per atom above another structure of this formula, a measured one (COD 1538873) in space group P2_1/m.", "At its size, the gap in r²SCAN+rVV10 is typically 20 to 40% too narrow, by our tests, and can be under half the real one."]}, "run_times": {"this_property": ["r²SCAN single point, 2 runs (8 atoms): 6 s (48 k-points) and 10 s (192 k-points) on 4 vCPUs (AMD EPYC).", "r²SCAN single point with band energies, 3 runs (8 atoms, 120 k-points): from 12 s (bands at 26 k-points) to 22 s (bands at 127 k-points) on 4 vCPUs (AMD EPYC), summing to 47 s.", "r²SCAN+SOC single point with band energies, 8 runs (8 atoms, 96 k-points): from 11 s (bands at 8 k-points) to 24 s (bands at 63 k-points) on 16 vCPUs (AMD EPYC), summing to 2.5 min.", "Gaussian-process model of a hybrid's correction to the bands, 3 runs: 2 s each on 4 vCPUs (AMD EPYC), summing to 6 s.", "HSE06+SOC single point with band energies, 2 runs (8 atoms, 18 k-points, light settings): 70 s (bands at 13 k-points) and 80 s (bands at 18 k-points) on 16 vCPUs (AMD EPYC).", "BoltzTraP2, band interpolation and Boltzmann transport (8 atoms, 10 bands, 392 irreducible k-points): 20 s on 4 vCPUs (AMD EPYC).", "BoltzTraP2, band interpolation and search for valleys (8 atoms, 10 bands, 392 irreducible k-points): 15 s on 4 vCPUs (AMD EPYC).", "Together these used 87 vCPU-minutes."]}}